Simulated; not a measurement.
{"formula": "Hf2CoIrSb2", "space_group": "Pm", "property": "spin–orbit splittings at the band edges", "method": {"name": "r²SCAN with spin–orbit coupling", "program": "dft", "known_error": "In our tests on 11 semiconductors with no atom heavier than tellurium, r²SCAN's split-off energies were typically 5% under the measured ones (in Carrier and Wei, arXiv:cond-mat/0403409), while its gaps are usually too narrow, and its spin splittings have had only one test against measurement (Sakano et al., arXiv:1205.3005)."}, "notes": ["The bands, and so the gap, were made self-consistent with spin–orbit coupling, with no atom moved.", "Coordinates of k are in the reciprocal axes of the conventional cell.", "The remaining notes are on the crystal's structure and ground state.", "r²SCAN puts the magnetic metals Cr, Fe and Co too low in energy beside many of their compounds, so one that has been made can seem unstable, most of all where that element is among its competing phases.", "With spin–orbit coupling a gap in r²SCAN is usually too narrow, so it needn't be nearer the real one than the gap without."], "caution": "The crystal's structure or ground state is in some doubt; see the notes after the results.", "structure": {"cell": {"a": 7.57, "b": 4.362, "c": 14.467, "beta": 99.87}, "sites": [["Hf", "1a", 0, 0, 0], ["Hf", "1a", 0.2432, 0, 0.751], ["Hf", "1a", 0.4921, 0, 0.5025], ["Hf", "1a", 0.7464, 0, 0.2433], ["Hf", "1b", 0.0041, 0.5, 0.5034], ["Hf", "1b", 0.2451, 0.5, 0.2434], ["Hf", "1b", 0.5001, 0.5, 0.0033], ["Hf", "1b", 0.7569, 0.5, 0.755], ["Co", "1a", 0.1851, 0, 0.565], ["Co", "1a", 0.6869, 0, 0.061], ["Co", "1a", 0.9389, 0, 0.8158], ["Co", "1b", 0.1853, 0.5, 0.0604], ["Ir", "1a", 0.4335, 0, 0.31], ["Ir", "1b", 0.4369, 0.5, 0.8148], ["Ir", "1b", 0.6867, 0.5, 0.5655], ["Ir", "1b", 0.9354, 0.5, 0.3107], ["Sb", "1a", 0.1236, 0, 0.3802], ["Sb", "1a", 0.3707, 0, 0.1182], ["Sb", "1a", 0.6342, 0, 0.8793], ["Sb", "1a", 0.8827, 0, 0.6305], ["Sb", "1b", 0.1183, 0.5, 0.8784], ["Sb", "1b", 0.3649, 0.5, 0.6249], ["Sb", "1b", 0.6232, 0.5, 0.3754], ["Sb", "1b", 0.8724, 0.5, 0.1182]], "relaxed_in": "r²SCAN", "starting_structure": "a calculated one from the Open Quantum Materials Database"}, "values": {"r²SCAN_gap_without_the_coupling_eV": 1.06, "r²SCAN_gap_with_the_coupling_eV": 0.96, "valence_top_at": "Γ", "conduction_bottom_at": "near k = (0.48, 0.5, −0.33)", "valence_spin_splitting_meV": 0, "valence_spin_splitting_coefficient_α_eV_Å": 0.07, "conduction_spin_splitting_meV": 12, "conduction_spin_splitting_coefficient_α_eV_Å": 0.14}, "ground_state": {"method": "r²SCAN", "program": "dft", "energy_above_hull_meV_per_atom": 19, "magnetic_order": "none"}, "notes_on_the_results": {"notes": ["Without the coupling, neither edge is a threefold level that lies clear of the other bands, so no split-off energy is given.", "Spins at the valence edge: the band's two branches lie within 1 meV of each other. Near Γ they part by 2αk, with a linear coefficient α of 0.07 eV Å roughly along [1 0 3] and next to nothing across it. The spins circle round the point at right angles to k, in Rashba's pattern. Their component along any one axis makes up at most 52% of their squared length, with each direction of k weighted by its splitting squared. Rashba's pattern makes up 100% of the spins' squared length, with the same weights.", "Spins at the conduction edge: the band's two branches lie 12 meV apart. The edge lies 0.073 Å⁻¹ from the zone-boundary point k = (0.5, 0.5, −0.5), where time reversal makes them meet, and 3.9 meV lower than the band there. Near that point they part by 2αk, with a linear coefficient α of 0.14 eV Å along [0 1 0], 0.12 along [2 0 −1], and next to nothing at right angles to both. The edge's offset is partly in a direction with less splitting, and parts the levels only as 0.045 Å⁻¹ would at the largest α. The spins turn the opposite way to k as k goes round the point, in Dresselhaus's pattern. Their component along any one axis makes up at most 61% of their squared length, with each direction of k weighted by its splitting squared. Rashba's pattern makes up 5% of the spins' squared length, with the same weights.", "The remaining notes are on the crystal's structure and ground state.", "The ground state's band edges weren't searched for again with spin–orbit coupling, so its gap with that may be too wide.", "Without spin–orbit coupling, a narrow gap in r²SCAN of a compound of Sb, Te, Hg or Tl can be too wide as well as too narrow."]}, "run_times": {"this_property": ["r²SCAN+SOC single point with band energies (24 atoms, 24 k-points, with a search for the band edges over many further k-points): 4.1 min on 16 vCPUs (AMD EPYC)."]}}